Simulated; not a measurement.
{"formula": "MnSnGeO5", "space_group": "C2/c", "property": "Bader charges", "method": {"name": "r²SCAN+U (U = 1.7 eV on Mn), with Bader's analysis of the density", "program": "our DFT code", "known_error": "In our tests on over 100 crystals, our DFT code's and VASP's mean charges of an element differed by 0.01 e in the median, and by about 0.3 e at most, in perchlorates, where our DFT code's match a calculation with all the electrons."}, "notes": ["A Bader charge is not an oxidation state: in a salt it's usually smaller, and in an alloy it also counts how the atoms share the space.", "Our own script averages the atoms' charges, and gives any maximum of the density on a bond between two like atoms of a non-metal or metalloid to those atoms.", "The values leave out spin–orbit coupling.", "The remaining notes are on the crystal's structure and ground state.", "In our tests on oxides of divalent Mn or Ni, the gap in r²SCAN with a U was mostly too narrow, by up to 1.8 eV.", "r²SCAN+U can choose the wrong magnetic order, or give one to a crystal that really has none."], "values": {"mean_charges_e": {"Mn": 1.58, "Sn": 2.62, "Ge": 2.46, "O": -1.33}, "mean_basin_volumes_Å3": {"Mn": 11.6, "Sn": 9.7, "Ge": 7.8, "O": 13.8}}, "structure": {"cell": {"a": 6.681, "b": 8.808, "c": 7.299, "beta": 113.77}, "sites": [["Mn", "4e", 0, 0.3312, 0.25], ["Sn", "4a", 0, 0, 0], ["Ge", "4e", 0, 0.6767, 0.25], ["O", "4e", 0, 0.0967, 0.25], ["O", "8f", 0.126, 0.2077, 0.6322], ["O", "8f", 0.1737, 0.4527, 0.9232]], "relaxed_in": "r²SCAN+U (U = 1.7 eV on Mn)", "starting_structure": "a calculated one from the Alexandria database"}, "ground_state": {"method": "r²SCAN+U", "program": "our DFT code", "energy_above_hull_meV_per_atom": 44, "magnetic_order": "antiferromagnetic"}, "run_times": {"this_property": ["Our DFT code, r²SCAN+U single point with Bader charges (16 atoms, 245 k-points, spin-polarised): 44 s on 16 vCPUs (AMD EPYC)."]}}